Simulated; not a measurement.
{"formula": "YbFeO3", "space_group": "Pnma", "property": "relaxed structure and ground state", "method": {"name": "RPBE", "program": "dft", "in_general": "The crystal is relaxed with density functional theory in a plane-wave PAW code, using RPBE, a GGA functional, with spin. DFT starts from a learned potential's guess (PET-MAD or PET-OMat) where that lies near the starting structure, and from the starting structure too where the guess goes far. A few collinear magnetic orders are tried wherever a moment survives, and the relaxation keeps the starting symmetry unless such an order lowers it. All this is at 0 K, for perfectly ordered crystals, without zero-point energy, spin–orbit coupling, a Hubbard U or long-range dispersion forces.", "caveats": ["The ground state's runs didn't search the filling of the open d or f shell, so a state of lower energy, perhaps with a gap, may have been missed."]}, "notes": ["Yb's 4f electrons are in the valence. Functionals often place such levels poorly, and we haven't tested RPBE on them."], "structure": {"cell": {"a": 5.743, "b": 7.54, "c": 5.318}, "sites": [["Yb", "4c", 0.0774, 0.25, 0.4826], ["Fe", "4a", 0, 0, 0], ["O", "4c", 0.472, 0.25, 0.6017], ["O", "8d", 0.1818, 0.5518, 0.7038]], "relaxed_in": "RPBE", "starting_structure": "a measured one from the Crystallography Open Database", "before_relaxation": {"space_group": "Pnma", "cell": {"a": 5.557, "b": 7.57, "c": 5.233}, "sites": [["Yb", "4c", 0.0708, 0.25, 0.4806], ["Fe", "4a", 0, 0, 0], ["O", "4c", 0.4537, 0.25, 0.6169], ["O", "8d", 0.1923, 0.5599, 0.6886]]}}, "values": {"volume_Å3_per_atom": 11.51, "density_g_per_cm3": 7.99, "formation_energy_eV_per_atom": -1.955, "band_gap_eV": 0.0, "magnetic_order": "ferrimagnetic", "net_spin_moment_μB_per_formula_unit": 0.52, "largest_atomic_spin_moment_μB": 3.17}, "measured": ["Measured at an unlisted temperature: a = 5.557 Å, b = 7.570 Å and c = 5.233 Å (Marezio et al., Acta Crystallographica B 26, 2008, 1970; COD 2107089). The relaxed volume is 4.6% larger. In the measured cell, the relaxed fractional coordinates put every atom within 0.13 Å of its measured place."], "notes_on_the_results": {"notes": ["Relaxed YbFeO₃: space group Pnma, 20 atoms in the primitive cell, 11.51 Å³ per atom, 7.99 g/cm³", "Neighbours: Yb has 8 O at 2.29 to 2.63 Å [1 more O at 3.17 Å]. Fe has 6 O (2 at 1.93, 2 at 1.97 and 2 at 2.16 Å) [FeO₆ octahedron, uneven bonds]. O1 has 2 Fe at 1.97 Å (147° apart) and 2 Yb at 2.29 and 2.35 Å. O2 has 2 Fe at 1.93 and 2.16 Å and 3 Yb (1 at 2.33, 1 at 2.52 and 1 at 2.63 Å). The shortest Yb–Fe distance is 3.07 Å, Fe–Fe 3.77 Å and Yb–Yb 3.79 Å.", "Formation energy: −1.955 eV per atom, from fcc Yb (space group Fm-3m), ferromagnetic bcc Fe (space group Im-3m) and O₂ molecules.", "Magnetism: undecided, since the lowest states are too close to rank with confidence. One has opposed spins and no net moment, and the results here are for another, which is ferrimagnetic, with a net moment of 0.52 μB per formula unit (μ₀M = 0.106 T). Fe spins are parallel out to 3.77 Å, and opposed in all of the Fe–Fe pairs at 3.91 Å and in none at 5.32 Å. The pairs of Fe spins that O bridges at over 140° are Fe–O–Fe at 3.77 Å (147°), all parallel; and Fe–O–Fe at 3.91 Å (146°), all opposed. The moments within atomic spheres, whose radii are about 0.4 of each atom's shortest bond and so grow with it, are Yb 0.52, Fe ±3.14, O1 ±0.12 μB.", "This is the lowest state found from 45 collinear starts. On the structure relaxed from parallel spins, rougher runs with fewer k-points give the states these energies in meV per Yb or Fe atom, by the share of pairs that are opposed: this order (none of Fe–Fe at 3.75 Å, all at 3.91 Å, none of Yb–Yb at 3.79 Å and none at 3.86 Å), −6.3; none of Fe–Fe at 3.75 Å, all at 3.91 Å, all of Yb–Yb at 3.79 Å and none at 3.86 Å, −4.5; none of Fe–Fe at 3.75 Å, all at 3.91 Å, none of Yb–Yb at 3.79 Å and all at 3.86 Å, −4.3; parallel, 0; all of Fe–Fe at 3.75 Å, all at 3.91 Å, none of Yb–Yb at 3.79 Å and none at 3.86 Å, +2.3. With each relaxed and with the full k-points, this state lies 9.8 meV per Yb or Fe atom below parallel spins. The list leaves out further states, from −4.2 up.", "Band gap (RPBE): none, so it is a metal. The density of states at the Fermi level, averaged over about 0.1 eV, is 1.65 per eV per atom. Its spin polarisation is 81%, in favour of the minority spin."]}, "run_times": {"this_calculation": ["RPBE single point, 25 runs (20 atoms): from 16 s (90 k-points, light settings) to 5.9 min (90 k-points, spin-polarised, light settings) on 4 vCPUs, summing to 71 min.", "RPBE single point, 28 runs (spin-polarised): from 28 s to 7.0 min (both of those: 20 atoms, 90 k-points, light settings) on 16 vCPUs, summing to 73 min.", "RPBE single point, 3 runs (spin-polarised): from 1.7 min (20 atoms, 448 k-points) to 7.2 min (40 atoms, 224 k-points) on 32 vCPUs, summing to 16 min.", "RPBE relaxation, 5 runs (spin-polarised): from 4.4 min (20 atoms, 180 k-points, 10 steps) to 30 min (40 atoms, 96 k-points, 19 steps) on 16 vCPUs, summing to 52 min.", "RPBE single point, with its SCF unconverged, 4 runs (20 atoms, 90 k-points, spin-polarised, light settings): 4.6 to 6.8 min each on 4 vCPUs, summing to 21 min.", "RPBE single point with band energies (20 atoms, 448 k-points, bands at 280 k-points, spin-polarised): 4.5 min on 16 vCPUs (AMD EPYC).", "Together these used 49 vCPU-hours."]}}